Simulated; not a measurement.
{"formula": "La5Sn3N", "space_group": "P6_3/mcm", "property": "plasma frequency and Fermi velocity", "method": {"name": "r²SCAN", "program": "The DFT code and BoltzTraP2 26.3.1", "known_error": "In our tests on 28 metals, its plasma frequencies missed the measured ones by 13% in the median and were mostly too high, most of all in the magnets Fe and FeSn, at 1.7 and 2.6 times the measured."}, "notes": ["BoltzTraP2 interpolated the bands from 616 irreducible k-points. The sums over the Fermi surface are at 300 K, without spin–orbit coupling. The plasma frequency is Drude's, unscreened. All electrons are taken to have one mean free path λ, which isn't calculated. Correlations that make electrons heavier are left out."], "caution": "Some of these results are doubtful; see the notes after them.", "structure": {"cell": {"a": 9.44, "c": 6.929}, "sites": [["La", "4d", "1/3", "2/3", 0], ["La", "6g", 0.2145, 0, 0.25], ["Sn", "6g", 0.5953, 0, 0.25], ["N", "2b", 0, 0, 0]], "relaxed_in": "r²SCAN", "starting_structure": "a calculated one from the Alexandria database"}, "values": {"plasma_frequency_eV": 0.67, "rms_fermi_velocity_1e5_m_per_s": 1.73, "resistivity_times_mean_free_path_1e-16_ohm_m2": 211, "lowest_plasma_frequency_eV": 0.64, "highest_plasma_frequency_eV": 0.68, "resistivity_times_mean_free_path_along_best_axis_1e-16_ohm_m2": 201, "resistivity_times_mean_free_path_along_worst_axis_1e-16_ohm_m2": 216}, "ground_state": {"method": "r²SCAN", "program": "dft", "energy_above_hull_meV_per_atom": 8, "magnetic_order": "none"}, "notes_on_the_results": {"notes": ["The plasma frequency is 0.68 eV in the ab plane and 0.64 along c, with a root mean square of 0.67. On their own k-mesh, these sums have 0.17 states per eV and atom at the Fermi level.", "The resistivity times λ is 216 × 10⁻¹⁶ Ω m² in the ab plane and 201 along c, with a harmonic mean of 211.", "In this method it has few carriers, whose number rests on a slight overlap of the bands, so these figures are only rough."]}, "run_times": {"this_property": ["r²SCAN single point with band energies, 9 runs (18 atoms, 150 k-points): from 16 s (bands at 20 k-points) to 83 s (bands at 616 k-points) on 16 vCPUs (AMD EPYC), summing to 7.2 min.", "BoltzTraP2, band interpolation and Boltzmann transport, 5 runs (18 atoms, 10 bands): from 3 s (20 irreducible k-points) to 9 s (616 irreducible k-points) on 4 vCPUs (AMD EPYC), summing to 24 s.", "Together these used 1.9 vCPU-hours."]}}